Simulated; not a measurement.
{"formula": "LaAu2Ga3", "space_group": "C2/m", "property": "relaxed structure and formation energy", "method": {"name": "r²SCAN", "program": "our DFT code", "known_error": "On alloys and other crystals with few anions or none in our tests, it missed measured formation enthalpies by 0.05 eV per atom and volumes by 1.5% on average. Its competing phases and elements may have used any of our builds. Put on one zero, their energies agreed within 0.13 meV per atom in nine of ten, but about one magnetic run in fifty ended in another state."}, "notes": ["The values with spin–orbit coupling rest on a further run, with no atom moved. All the others leave it out. In our tests on six compounds, our DFT code and VASP differed by 0.01 eV per atom on average in the coupling's effect on the formation energy.", "The hull is built from a list of measured and predicted phases of these elements, in the same method. Most of those were relaxed by a learned potential and then loosely by DFT, which in a few left the potential's cell as it was.", "In our tests the cohesive energies of 22 transition metals missed by 0.4 eV per atom on average, and a compound carries its elements' errors in proportion.", "The states at the Fermi level are averaged over about 0.1 eV.", "A label such as Au1 counts that element's sites, in the structure's order.", "The formation energy is relative to double hcp La, fcc Au and α-Ga.", "Our list of phases has no other structure of this formula, so none was compared."], "caution": "Some of these results are doubtful; see the notes after them.", "values": {"formation_energy_eV_per_atom": -0.586, "energy_above_hull_meV_per_atom": 84, "cohesive_energy_eV_per_atom": 3.8, "band_gap_eV": 0.0, "states_at_fermi_level_per_eV_per_atom": 0.44, "unenhanced_sommerfeld_coefficient_mJ_per_K2_per_mol_of_atoms": 1.04, "density_g_per_cm3": 9.9, "volume_Å3_per_atom": 20.73, "magnetic_order": "none", "formation_energy_with_spin_orbit_eV_per_atom": -0.608, "band_gap_with_spin_orbit_eV": 0.0, "states_at_fermi_level_with_spin_orbit_per_eV_per_atom": 0.44, "dimensions_of_bonding": 3, "is_polar": false, "nearest_neighbours_Å": {"Ga–Ga": 2.51, "Au–Ga": 2.55, "La–Ga": 3.09}, "neighbours": {"La": "8 Ga at 3.09 to 3.49 Å and 6 Au (2 at 3.28, 2 at 3.47 and 2 at 3.52 Å)", "Au1": "7 Ga at 2.63 to 2.91 Å and 2 La at 3.52 Å", "Au2": "4 Ga (2 at 2.55, 1 at 2.57 and 1 at 2.58 Å), 1 Au at 2.77 Å and 4 La (2 at 3.28 and 2 at 3.47 Å)", "Ga1": "5 Ga (1 at 2.51, 2 at 3.10 and 2 at 3.36 Å), 4 Au (2 at 2.55, 1 at 2.74 and 1 at 2.91 Å) and 2 La at 3.33 and 3.44 Å", "Ga2": "4 Au (1 at 2.57, 1 at 2.65 and 2 at 2.70 Å), 3 Ga (1 at 2.92 and 2 at 2.99 Å) and 3 La (2 at 3.39 and 1 at 3.49 Å) [2 more Ga at 3.36 Å]", "Ga3": "3 Au (1 at 2.58 and 2 at 2.63 Å), 3 Ga (1 at 2.92 and 2 at 3.10 Å) and 3 La (1 at 3.09 and 2 at 3.24 Å)"}, "lowest_mixture_of_other_formulas": [{"formula": "La2Au3Ga5", "space_group": "Ibam", "share_of_atoms": 0.667, "formation_energy_eV_per_atom": -0.757, "structure_is_from": "Alexandria"}, {"formula": "LaAu3Ga3", "space_group": "Pmmn", "share_of_atoms": 0.233, "formation_energy_eV_per_atom": -0.613, "structure_is_by_analogy": true}, {"formula": "AuGa2", "space_group": "Fm-3m", "share_of_atoms": 0.1, "formation_energy_eV_per_atom": -0.225, "structure_is_from": "the Materials Project"}], "energy_above_that_mixture_meV_per_atom": 84}, "structure": {"cell": {"a": 15.771, "b": 4.431, "c": 7.746, "beta": 113.2}, "sites": [["La", "4i", 0.1469, 0, 0.0977], ["Au", "4i", 0.175, 0, 0.6433], ["Au", "4i", 0.4824, 0, 0.8101], ["Ga", "4i", 0.0074, 0, 0.3447], ["Ga", "4i", 0.3194, 0, 0.5504], ["Ga", "4i", 0.3583, 0, 0.2118]], "relaxed_in": "r²SCAN", "before_relaxation": {"source": "a calculated one from the Alexandria database", "space_group": "C2/m", "cell": {"a": 16.5, "b": 4.567, "c": 7.544, "beta": 117.1}, "sites": [["La", "4i", 0.136, 0, 0.1007], ["Au", "4i", 0.2003, 0, 0.7016], ["Au", "4i", 0.491, 0, 0.8039], ["Ga", "4i", 0.0281, 0, 0.3747], ["Ga", "4i", 0.3199, 0, 0.5355], ["Ga", "4i", 0.3446, 0, 0.1778]]}}, "notes_on_the_results": {"notes": ["DFT reaches this structure both by itself and after a learned potential has taken the relaxation's first steps. No distortion of lower symmetry was looked for, except any that an order of spins or orbitals brings, so the crystal may be unstable against one.", "The crystal's relaxation moved far from the starting structure.", "No lower state came from starting with parallel spins."]}, "run_times": {"relaxation_and_ground_state": ["The learned potential PET-MAD, first guess at the structure, which DFT may not use (12 atoms): 9 s on 4 vCPUs (AMD EPYC).", "Our DFT code, r²SCAN single point, 3 runs (12 atoms): from 34 s (45 k-points, spin-polarised) to 37 s (135 k-points, light settings) on 4 vCPUs (Intel Xeon), summing to 1.8 min.", "Our DFT code, r²SCAN single point, 3 runs (12 atoms): from 14 s (135 k-points, spin-polarised, light settings) to 23 s (384 k-points) on 16 vCPUs (Intel Xeon), summing to 53 s.", "Our DFT code, r²SCAN relaxation, 3 runs (12 atoms): from 18 s (60 k-points, 7 steps) to 33 s (160 k-points, 6 steps) on 16 vCPUs (Intel Xeon), summing to 75 s.", "Our DFT code, r²SCAN single point with band energies (12 atoms, 200 k-points, bands at 282 k-points): 38 s on 16 vCPUs (Intel Xeon).", "Our DFT code, r²SCAN single point with density of states (12 atoms, 80 k-points, 640-point k-mesh for the density of states): 19 s on 16 vCPUs (Intel Xeon).", "Our DFT code, r²SCAN+SOC single point with density of states (12 atoms, 80 k-points, 640-point k-mesh for the density of states): 29 s on 16 vCPUs (AMD EPYC).", "Together these used 65 vCPU-minutes."]}}